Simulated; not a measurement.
{"formula": "MnC2O4·2H2O", "space_group": "C2/c", "property": "surface energy and band edges", "of": {"face": "(2 0 -1)", "termination": "2 H, with O at 0.32 Å and MnC2O4 at 2.52 Å beneath it as cut"}, "method": {"name": "r²SCAN+U+rVV10 (U = 1.7 eV on Mn) on a slab, with HSE06 for the band edges that are marked so", "program": "dft", "known_error": "Magnets with a gap are untested, and on ten faces of other crystals ionisation energies were on average 0.8 eV too low in r²SCAN and 0.4 eV off in HSE06, and up to 1.7 and 1.1 too low. No slab in those tests had a U."}, "notes": ["The slab was started in the crystal's magnetic order, and no other was tried at the face.", "Layers, chains or molecules can stay where the learned potential left them, with forces under the limit, so the outer atoms' moves are unsure.", "The moments are sizes, for each element's outermost atoms, however deep those lie. Each is within a sphere whose radius is about 0.4 of its atom's shortest bond, so a change in that bond at the face changes the value by that alone.", "The cut isn't flat, but goes round some atoms.", "The cut breaks only hydrogen bonds, 9.1 H···O (1.78 to 1.81 Å) per nm², for the two new faces together.", "With a U, the d or f electrons at a face may have several states, and no other was sought.", "The slab is bare and stoichiometric. A learned potential (PET-OMat) chose its cut and starting positions, from which r²SCAN+U+rVV10 relaxed it, with its middle held. A reconstruction may have been missed.", "The remaining notes are on the crystal's structure and ground state.", "In our tests on oxides of divalent Mn or Ni, the gap in r²SCAN with a U was mostly too narrow, by up to 1.8 eV.", "r²SCAN+U+rVV10 can choose the wrong magnetic order, or give one to a crystal that really has none."], "values": {"surface_energy_J_per_m2": 0.43, "ionisation_energy_eV": 4.6, "electron_affinity_eV": 2.04, "ionisation_energy_hse06_eV": 5.36, "electron_affinity_hse06_eV": 1.55, "gap_at_face_eV": 2.56, "tensile_surface_stress_averaged_over_directions_N_per_m": 0.4, "outer_atoms_move_out_from_slab_middle_A": {"H": -0.06}, "moment_within_spheres_of_topmost_atoms_μB": {"Mn": 4.25}, "their_moment_within_spheres_in_the_crystal_μB": {"Mn": 4.28}}, "structure": {"cell": {"a": 11.062, "b": 5.664, "c": 9.366, "beta": 124.23}, "sites": [["Mn", "4e", 0, 0.0549, 0.25], ["H", "8f", 0.1774, 0.1636, 0.1474], ["H", "8f", 0.2236, 0.3822, 0.6508], ["C", "8f", 0.0513, 0.444, 0.8503], ["O", "8f", 0.0884, 0.3589, 0.4245], ["O", "8f", 0.0892, 0.2464, 0.9229], ["O", "8f", 0.1929, 0.0577, 0.2388]], "relaxed_in": "r²SCAN+U+rVV10 (U = 1.7 eV on Mn)", "starting_structure": "a measured one from the Crystallography Open Database", "slab": {"atoms": 156, "thickness_A": 16.6, "surface_cell": {"a": 8.25, "b": 11.33, "gamma": 110.1}}}, "ground_state": {"method": "r²SCAN+U+rVV10", "program": "dft", "energy_above_hull_meV_per_atom": 49, "magnetic_order": "antiferromagnetic"}, "notes_on_the_results": {"notes": ["Another cut of this face gives 0.35 J/m², as the mean of its two sides.", "The remaining notes are on the crystal's structure and ground state.", "Its volume ends 7% smaller than in the measured structure from which it began. The calculation leaves out thermal and zero-point expansion."]}, "run_times": {"this_property": ["The learned potential PET-OMat, first guess at the structure, which DFT may not use (52 atoms): 23 s on 4 vCPUs (AMD EPYC).", "The learned potential PET-OMat, screening and relaxations of candidate slabs, 6 runs: from 8 s (at most 96 atoms) to 13 min (at most 200 atoms, 8 faces) on 16 vCPUs, summing to 26 min.", "r²SCAN+U+rVV10 relaxation in a fixed cell, 12 runs (spin-polarised, cell with vacuum): from 79 s (104 atoms, 6 k-points, 13 steps) to 10 min (260 atoms, 4 k-points, 8 steps) on 16 vCPUs, summing to 36 min.", "r²SCAN+U+rVV10 single point, 23 runs (spin-polarised): from 10 s (52 atoms, 32 k-points) to 4.2 min (156 atoms, 8 k-points, cell with vacuum) on 16 vCPUs, summing to 33 min.", "r²SCAN+U+rVV10 single point with band energies, 7 runs (spin-polarised): from 14 s (52 atoms, 18 k-points, bands at 1 k-point) to 14 min (260 atoms, 4 k-points, bands at 14 k-points, cell with vacuum) on 16 vCPUs (Intel Xeon), summing to 39 min.", "HSE06 single point with band energies (52 atoms, 18 k-points, bands at 1 k-point, spin-polarised): 64 s on 16 vCPUs (AMD EPYC).", "HSE06 single point, 6 runs (4 k-points, spin-polarised, cell with vacuum): from 2.5 min (104 atoms) to 14 min (156 atoms) on 16 vCPUs, summing to 35 min.", "Together these used 45 vCPU-hours.", "These runs were for 6 cuts of its faces together."]}}